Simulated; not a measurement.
{"formula": "CsICl2", "space_group": "R-3m", "property": "electronic permittivity and Born charges", "method": {"name": "HSE06 perturbation theory, with the ions held, on the structure from r²SCAN+rVV10", "program": "dft", "known_error": "In our tests of HSE06 on 19 crystals without moments, the electronic permittivity was typically 2% from the measured one, and at worst 35% too low."}, "notes": ["The indices and the reflectance, at normal incidence, hold well below the gap and above the vibrations, and the polarisability is by Clausius and Mossotti's relation. A single permittivity is a mean over directions, and the single index and the reflectance follow from the mean electronic permittivity. The principal indices are listed lowest first, and the birefringence is their spread.", "Tensors have x along a and y in the plane of a and b, and a Born tensor is that of the atom at its site's listed position, with a row for each direction of the field.", "The structure's stability wasn't tested in HSE06.", "The values leave out spin–orbit coupling.", "The remaining notes are on the crystal's structure and ground state.", "The gap of a halide in r²SCAN+rVV10 is typically 25 to 35% too narrow, by our tests."], "values": {"electronic_permittivity": 3.32, "refractive_index": 1.82, "principal_refractive_indices": [1.648, 1.648, 2.13], "birefringence": 0.482, "reflectance_below_the_gap": 0.085, "electronic_polarisability_Å3_per_formula_unit": 14.3, "electronic_permittivity_tensor": [[2.72, 0, 0], [0, 2.72, 0], [0, 0, 4.54]], "born_charges_e": [{"site": "Cs", "mean": 1.43, "tensor": [[1.46, 0, 0], [0, 1.46, 0], [0, 0, 1.38]]}, {"site": "I", "mean": 1.3, "tensor": [[-0.13, 0, 0], [0, -0.13, 0], [0, 0, 4.15]]}, {"site": "Cl", "mean": -1.36, "tensor": [[-0.67, 0, 0], [0, -0.67, 0], [0, 0, -2.76]]}]}, "measured": ["Measured: refractive index 1.611 (at 589 nm, in the basal plane).", "Measured: refractive index 2.15 (at 589 nm, along c).", "Measured: refractive index 1.637 (at 589 nm, in the basal plane)."], "structure": {"cell": {"a": 6.219, "c": 12.279}, "sites": [["Cs", "3a", 0, 0, 0], ["I", "3b", 0, 0, 0.5], ["Cl", "6c", 0, 0, 0.2919]], "relaxed_in": "r²SCAN+rVV10", "starting_structure": "a measured one from the Crystallography Open Database"}, "ground_state": {"method": "r²SCAN+rVV10", "program": "dft", "energy_above_hull_meV_per_atom": 0, "magnetic_order": "none"}, "run_times": {"this_property": ["HSE06 single point (4 atoms, 50 k-points): 18 s on 16 vCPUs (Intel Xeon).", "HSE06 DFPT permittivity and Born charges with their ground state (4 atoms, 50 k-points, further k-points of its own for the field's response): 27 s on 16 vCPUs (Intel Xeon).", "Together these used 12 vCPU-minutes."]}}